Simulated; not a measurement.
{"formula": "GaAl7N8", "space_group": "Cm", "property": "a dopant's or impurity's charge states, levels and formation energy", "of": {"defect": "interstitial P"}, "series": ["Guests between the atoms in GaAl7N8 (Cm)", "P between the atoms in different crystals"], "results": {"r²SCAN": {"method": {"name": "r²SCAN supercell at one k-point, searched from several starting structures in PBEsol, corrected for its size, and set against HSE06's band edges", "program": "VASP 6.6.1 for the supercells and the alignment of the band edges, and our DFT code for the host's permittivities, gap in HSE06 and competing phases, with our own scripts for the search, the relaxations and the size correction", "known_error": "As it's run here, against 10 measured levels of interstitials (all in Si or Ge), this method was 0.08 eV off on average, or 7% of the gap (18% at worst), where guessing mid-gap is 27% off. Any that it didn't find in the gap (2) count as at its edge. That passed our mark. The tests of the method as it's run here weren't blind: the calculation, and our rules for which values count, were refined after results on those cases had been seen, though nothing was fitted to them. Formation energies were checked only for 8 interstitial 3d metals in Si, and were 0.43 eV (16%) from measured ones on average, and mostly too low.", "formation_energies": "They are VASP's, and aren't shifted to our DFT code's, since no repeat in that code gave one. Only one of the host's elements is set by our DFT code's formation energy of the host. VASP's PAW files here are lighter, and on 247 binary compounds such files' formation energies differed from our DFT code's by 2% on average, but by up to 0.6 eV an ion in oxides."}, "values": {"stable_charges": null, "transition_levels": null, "formation_energy_with_fermi_level_at_valence_band_top_eV": null, "formation_energy_with_fermi_level_in_mid_gap_eV": null}}, "HSE06": {"method": {"name": "HSE06 supercell at one k-point, with the atoms relaxed from where r²SCAN left them after a search in PBEsol, and corrected for its size", "program": "Our DFT code, after the semilocal runs in VASP 6.6.1, with our own scripts for the search, the relaxations and the size correction", "known_error": "As it's run here, against 9 measured levels of interstitials (all in Si or Ge), this method was 0.13 eV off on average, or 12% of the gap (28% at worst), where guessing mid-gap is 26% off. Any that it didn't find in the gap (2) count as at its edge. That missed our pass mark, since it lacked over a fifth of the levels. It gave no value for 1 more. The tests of the method as it's run here weren't blind: the calculation, and our rules for which values count, were refined after results on those cases had been seen, though nothing was fitted to them."}, "values": {"stable_charges": null, "transition_levels": null}}, "DD-RSH-CAM": {"method": {"name": "DD-RSH-CAM supercell at one k-point, with the atoms relaxed from where r²SCAN left them after a search in PBEsol, and corrected for its size", "program": "Our DFT code, after the semilocal runs in VASP 6.6.1, with our own scripts for the search, the relaxations and the size correction", "known_error": "As it's run here, against 9 measured levels of interstitials (all in Si or Ge), this method was 0.23 eV off on average, or 20% of the gap (54% at worst), and mostly too high, where guessing mid-gap is 26% off. Any that it didn't find in the gap (2) count as at its edge. That missed our pass mark, since it lacked over a fifth of the levels. It gave no value for 1 more. The tests of the method as it's run here weren't blind: the calculation, and our rules for which values count, were refined after results on those cases had been seen, though nothing was fitted to them."}, "values": {"stable_charges": null, "transition_levels": null}}}, "explaining_quantities": {"about": "These are for the first supercell, and the charges that came out stable, except those whose energy is only an estimate. Each functional relaxes from the last one's structure, and stops once it's predicted to gain under 8 meV more (16 in r²SCAN, after its first step), so distances may be a few hundredths of an Å off its own minimum, or still the last one's. One k-point can split bonds that should be equal, by as much as 6% for a soft centre in a narrow gap, and so a splitting of that size doesn't show a real distortion. A guest's move off its site may be false too. Orbitals are Kohn–Sham ones at the supercell's one k-point, which misses the band edges, and count from that functional's own valence-band top with no correction for the cell's charge, so they aren't transition levels. The nearest atoms needn't all be bonded.", "host_band_edges_on_r²SCAN's_structure_with_the_mean_potentials_aligned": {"r²SCAN": {"valence_band_top_eV": 0.0, "conduction_band_bottom_eV": 4.48}, "HSE06": {"valence_band_top_eV": -0.63, "conduction_band_bottom_eV": 4.59}}, "r²SCAN": {"moments_and_shares": "within VASP's atomic spheres", "by_charge": {"+5": {"is_settled": false, "nearest_atoms_Å": {"N": [1.65, 1.66, 1.67, 1.68]}, "largest_move_of_a_host_atom_Å": 1.73, "the_cell's_moment_μB": 0, "highest_filled_orbital": {"eV": -0.37, "percent_on_the_guest": 0}, "lowest_empty_orbital": {"eV": 4.55, "percent_on_the_guest": 3}}, "+3": {"is_settled": false, "nearest_atoms_Å": {"N": [1.72, 1.73], "Al": [2.35]}, "largest_move_of_a_host_atom_Å": 0.89, "the_cell's_moment_μB": 0, "highest_filled_orbital": {"eV": 0.88, "percent_on_the_guest": 34}, "lowest_empty_orbital": {"eV": 4.65, "percent_on_the_guest": 10}}, "0": {"is_settled": false, "nearest_atoms_Å": {"N": [1.62], "Al": [2.15, 2.58], "Ga": [2.17]}, "the_cell's_moment_μB": 1, "moment_on_the_guest_μB": 0.29, "highest_filled_orbital": {"eV": 1.47, "percent_on_the_guest": 40}, "lowest_empty_orbital": {"eV": 2.88, "percent_on_the_guest": 45}}, "-1": {"is_settled": false, "nearest_atoms_Å": {"N": [1.7], "Al": [2.14, 2.43], "Ga": [2.15]}, "largest_move_of_a_host_atom_Å": 1.26, "the_cell's_moment_μB": 0, "highest_filled_orbital": {"eV": 2.19, "percent_on_the_guest": 38}, "lowest_empty_orbital": {"eV": 5.21, "percent_on_the_guest": 3}}}}, "HSE06": {"moments_and_shares": "Hirshfeld's and Voronoi's, in our DFT code", "by_charge": {"+5": {"is_settled": false, "nearest_atoms_Å": {"N": [1.65, 1.65, 1.67, 1.68]}, "largest_move_of_a_host_atom_Å": 1.72, "the_cell's_moment_μB": 0, "highest_filled_orbital": {"eV": -0.39, "percent_on_the_guest": 0}, "lowest_empty_orbital": {"eV": 5.33, "percent_on_the_guest": 3}}, "+3": {"is_settled": false, "nearest_atoms_Å": {"N": [1.72, 1.72, 1.74], "Al": [2.37]}, "largest_move_of_a_host_atom_Å": 0.89, "the_cell's_moment_μB": 0, "highest_filled_orbital": {"eV": 0.98, "percent_on_the_guest": 33}, "lowest_empty_orbital": {"eV": 5.53, "percent_on_the_guest": 8}}, "0": {"is_settled": false, "nearest_atoms_Å": {"N": [1.62], "Al": [2.16, 2.59], "Ga": [2.17]}, "the_cell's_moment_μB": 1, "moment_on_the_guest_μB": 0.47, "highest_filled_orbital": {"eV": 1.6, "percent_on_the_guest": 45}, "lowest_empty_orbital": {"eV": 3.61, "percent_on_the_guest": 47}}, "-1": {"is_settled": false, "nearest_atoms_Å": {"N": [1.7], "Ga": [2.14], "Al": [2.16, 2.44]}, "largest_move_of_a_host_atom_Å": 1.26, "the_cell's_moment_μB": 0, "highest_filled_orbital": {"eV": 2.3, "percent_on_the_guest": 42}, "lowest_empty_orbital": {"eV": 5.96, "percent_on_the_guest": 6}}}}, "DD-RSH-CAM": {"moments_and_shares": "Hirshfeld's and Voronoi's, in our DFT code", "by_charge": {"+5": {"is_settled": false, "nearest_atoms_Å": {"N": [1.64, 1.65, 1.66, 1.67]}, "largest_move_of_a_host_atom_Å": 1.72, "the_cell's_moment_μB": 0, "highest_filled_orbital": {"eV": -0.37, "percent_on_the_guest": 0}, "lowest_empty_orbital": {"eV": 6.25, "percent_on_the_guest": 2}}, "+3": {"is_settled": false, "nearest_atoms_Å": {"N": [1.71, 1.71, 1.73], "Al": [2.36]}, "largest_move_of_a_host_atom_Å": 0.89, "the_cell's_moment_μB": 0, "highest_filled_orbital": {"eV": 1.11, "percent_on_the_guest": 34}, "lowest_empty_orbital": {"eV": 6.44, "percent_on_the_guest": 6}}, "0": {"is_settled": false, "nearest_atoms_Å": {"N": [1.62], "Al": [2.16, 2.59], "Ga": [2.18]}, "the_cell's_moment_μB": 1, "moment_on_the_guest_μB": 0.48, "highest_filled_orbital": {"eV": 1.7, "percent_on_the_guest": 46}, "lowest_empty_orbital": {"eV": 4.59, "percent_on_the_guest": 47}}, "-1": {"is_settled": false, "nearest_atoms_Å": {"N": [1.69], "Al": [2.14, 2.44], "Ga": [2.16]}, "largest_move_of_a_host_atom_Å": 1.24, "the_cell's_moment_μB": 0, "highest_filled_orbital": {"eV": 2.45, "percent_on_the_guest": 44}, "lowest_empty_orbital": {"eV": 6.83, "percent_on_the_guest": 5}}}}}, "structure": {"host": {"relaxed_in": "r²SCAN", "relaxed_by": "our DFT code", "cell": {"a": 10.019, "b": 6.231, "c": 7.364, "beta": 132.87}, "sites": [["Ga", "2a", 0, 0, 0], ["Al", "2a", 0.0854, 0, 0.6667], ["Al", "2a", 0.5012, 0, 0.0005], ["Al", "2a", 0.5827, 0, 0.666], ["Al", "4b", 0.2511, 0.2502, 0.5008], ["Al", "4b", 0.3348, 0.2494, 0.1681], ["N", "2a", 0.3109, 0, 0.0007], ["N", "2a", 0.3929, 0, 0.6667], ["N", "2a", 0.8052, 0, 1], ["N", "2a", 0.8928, 0, 0.6602], ["N", "4b", 0.0613, 0.2506, 0.5008], ["N", "4b", 0.1471, 0.2548, 0.1709]], "starting_structure": "an ordered model of a disordered alloy, made by putting other elements into a structure from the Materials Project or the Crystallography Open Database and relaxing it with the learned potential PET-OMat"}, "defect_in_r²SCAN": {"supercell_vectors_Å": [[-5.009, -6.231, -5.396], [5.009, -6.231, 5.396], [-5.01, -6.231, 5.398]], "the_16_nearest_atoms_from_the_guest_by_charge_Å": {"+5, not settled": [["N", -0.29, 1.41, -0.8], ["N", -0.63, -1.37, -0.68], ["N", -0.54, -0.07, 1.58], ["N", 1.68, -0.03, 0.04], ["Al", -2.05, -1.2, 0.71], ["Al", 1.72, 1.63, -0.94], ["Al", 1.92, -0.04, 1.92], ["Ga", 2.09, -1.67, -0.92], ["Al", -0.97, 1.47, -2.66], ["Al", -0.97, 3.04, 0.06], ["Al", -1.03, -1.54, -2.66], ["Al", -1.02, 1.54, 2.69], ["Al", -0.84, -3.26, 0.04], ["Al", -0.83, -1.66, 2.85], ["N", -3.42, -0.15, 0.1], ["N", -0.36, 3.05, 1.81]], "+3, not settled": [["N", -1.06, 0.92, -1.0], ["N", -1.03, -0.37, 1.34], ["N", 1.38, 0.96, 0.54], ["Al", -1.89, 1.21, 0.71], ["Al", 0.99, -2.0, -1.15], ["Al", 1.88, -0.62, 1.55], ["Al", 1.91, 1.03, -1.31], ["N", -0.95, -2.16, -1.29], ["Ga", -1.57, -2.16, 0.53], ["Al", -1.57, -0.62, -2.15], ["N", 1.75, -0.57, -2.18], ["N", 1.77, -2.18, 0.6], ["Al", 0.95, 2.59, 1.49], ["N", -0.96, 2.57, 1.53], ["Al", -1.44, 2.54, -2.06], ["Al", -1.45, -0.49, 3.26]], "0, not settled": [["N", -1.25, 0.0, 1.03], ["Al", -1.05, 0.0, -1.88], ["Ga", 2.11, 0.0, 0.48], ["Al", -1.14, -1.74, 1.53], ["Al", -1.14, 1.75, 1.53], ["N", 2.31, 0.0, -1.49], ["N", -0.34, -1.63, -2.45], ["N", -0.34, 1.63, -2.45], ["N", -0.37, -3.08, 0.45], ["N", -0.37, 3.08, 0.45], ["Al", 1.57, -1.54, -2.3], ["Al", 1.57, 1.54, -2.3], ["N", 2.33, 1.65, 1.42], ["N", 2.33, -1.65, 1.42], ["N", -2.87, 0.0, -1.44], ["Al", -3.2, 0.0, 0.49]], "-1, not settled": [["N", -1.24, -0.02, 1.16], ["Al", -0.94, -0.02, -1.92], ["Ga", 2.11, -0.02, 0.37], ["Al", -1.01, 1.74, 1.35], ["Al", -1.02, -1.78, 1.36], ["N", 2.39, -0.02, -1.59], ["N", -0.25, 1.59, -2.58], ["N", -0.25, -1.63, -2.58], ["Al", -3.09, -0.02, 0.42], ["N", -0.28, 3.14, 0.33], ["N", -2.78, -0.02, -1.54], ["N", -0.28, -3.16, 0.33], ["N", 2.44, 1.63, 1.29], ["N", 2.43, -1.67, 1.29], ["Al", 1.65, 1.51, -2.41], ["Al", 1.65, -1.55, -2.41]]}}}, "notes": {"on all the methods": ["Charges from +5 to −3 were calculated, in a supercell of 64 atoms whose images lie 9.6 Å apart. There, at one mean-value k-point, away from Γ, VASP relaxed 115 defect structures with PBEsol, and then, with r²SCAN, the best at each charge that the defect held. A relaxation stops, often at its first step in the second functional, once it is predicted to gain under 4 meV more in the first or 8 meV in the second (16 after its first step), and that gain is counted. One that runs out of steps may have up to 50 meV left. The size correction (after Kumagai and Oba) uses a static permittivity of 8.0 to 9.3 by axis.", "Only its likeliest places were calculated, so a lower one may have been missed.", "A guest that takes a host atom's site, and leaves that atom between the others, can count as this defect too, but the search often misses such forms. The values aren't compared with those of the two as separate defects, which may cost less.", "Only the nearest neighbours are listed, so longer bonds may be left out.", "Every value leaves out spin–orbit coupling, which in r²SCAN hardly changes the host's gap.", "The host was relaxed with its symmetry kept. On a coarser k-mesh that both codes took, VASP's gap with the supercell's PAW files differs from our DFT code's in HSE06 by −0.008 eV (−0.2%), and in DD-RSH-CAM by −0.045 eV (−0.7%). The conduction-band bottom is set by our DFT code's gap, so depths below it from VASP's cells would change by as much against VASP's own.", "DD-RSH-CAM's share of exact exchange comes from the electronic permittivity in r²SCAN, and wasn't made self-consistent. Fitted to the screening in the random-phase approximation on r²SCAN's bands, its inverse range is 1.44 Å⁻¹.", "The search can miss a lower structure. In the quickest 59 settled defects of a random sample, twelve further random starting structures at each charge that they held lowered the least energy at some Fermi level by over 0.1 eV in 8, in r²SCAN's first supercell, and by up to 1.3 eV (26% of that gap). This record's search had no such random structures.", "To scale any error here, 0.1 eV is 1.9% of this crystal's gap in HSE06. The tests and other runs of ours that the methods' notes cite mostly used earlier builds of the programs."], "on r²SCAN": ["The band edges are HSE06's, by our DFT code, 5.2 eV apart, with the top placed by VASP. Aligned by the mean electrostatic potential, HSE06's valence-band top lies 0.63 eV below r²SCAN's, and its conduction-band bottom 0.11 eV above r²SCAN's, whose gap is 4.48 eV with the supercell's settings. Unless it is said below, a deep level stays put while those edges move, so its depth changes by that edge's shift.", "The defect's levels aren't settled, since at a charge of +5 a rearrangement reached the far half of the cell. Started from the same rearrangement, the perfect supercell gains nothing that matters in PBEsol, so the rearrangement is the defect's own, and reaches too far for this cell.", "The study goes on without counting those runs of the defect, so none of the numbers below is settled. It takes more than one electron at once (negative U), and there the charge +4 lies 0.64 eV higher. (+3/0) lies 2.22 eV above the valence-band top and 3.00 eV below the conduction-band bottom.", "At a charge of −1, it has 1 N at 1.70 Å, and one N atom has moved 1.3 Å away from it. At a charge of 0, with one unpaired electron and 66% of the atoms' spin on one P and one N, it has 1 N at 1.62 Å, and one N atom has moved 1.0 Å away from it. At a charge of +5, it has 4 N at 1.65 to 1.68 Å, and one Al atom has moved 1.7 Å away from it.", "Formation energy, not settled: 8.55 eV with the Fermi level in mid-gap (−0.23 eV at the valence-band top and 6.67 eV at the conduction-band bottom), under the conditions of growth that favour the defect most, with a chemical potential, counted from the element at 0 K, of −0.78 eV for P, in equilibrium with N₂ gas at 1000 K and 1 bar, solid GaP from the Materials Project and solid GaN from the Materials Project. Where the energy is below zero, the defect would form until it had moved the Fermi level. These energies put the crystal 2 meV per atom above its competing phases of other formulas, which is within the functional's error, so it is taken as level with them, which narrows the chemical potentials' range or fixes them.", "At a charge of +1 the defect can capture an electron from the conduction-band bottom, which frees 3.17 eV. Its luminescence isn't settled, since its levels aren't, so these numbers are only for information. The atoms then rearrange, by 20.3 amu^½ Å in mass-weighted distance, and give 2.51 eV to phonons, so the emission peaks at 0.67 eV. Of that relaxation, 0.23 eV is the correction for the cell's size, mostly for the ions' polarisation beyond it. The motion and its forces are only those within the cell. An atom moves by 1.5 Å or more, even to the nearest copy of the final structure. By the forces that set off that motion, the phonons' mean energy is 44 meV, and so the Huang–Rhys factor is 56. That makes the band 0.78 eV wide at half its height in the cold, and 0.94 eV at 300 K. The two states' parabolas cross 0.04 eV up, which is the classical barrier to capture without light. Any error in HSE06's gap passes into these energies. This capture is at the level (+1/0), 2.06 eV above the valence-band top and 3.17 eV below the conduction-band bottom. That isn't among the levels above, since the state at a charge of +1 misses being stable by 0.17 eV where it comes nearest. In that state, it has 2 N at 1.68 to 1.90 Å.", "At a charge of +5 at least one starting structure didn't settle, or moved atoms too far out for this cell, and is left out. At a charge of +5 the correction for the cell's size is 7.3 eV. It takes the charge as a point, and hasn't been tested here at so high a charge, so what rests on that state is less sure than usual.", "These further numbers aren't settled. Another state at a charge of +5 isn't counted, since a rearrangement reached the far half of the cell. If it is counted, then by r²SCAN's own states, at +5, +4, +3, +2, +1, 0, −1, −2 and −3, (+5/+3) lies 1.24 eV above the valence-band top.", "The chemical potentials rest on energies at 0 K in r²SCAN, by our DFT code, of the elements, the host and any competing phases, each relaxed within its symmetry and searched for lower magnetic states in small cells. Those phases were picked from lists of known and predicted crystals by earlier calculations and learned potentials' estimates, so one may have been missed. Unmeasured cells that seem to be only the host with a little of the guest weren't counted."], "on HSE06": ["The defect's levels aren't settled, since at a charge of +5 a rearrangement reached the far half of the cell. Started from the same rearrangement, the perfect supercell gains nothing that matters in PBEsol, so the rearrangement is the defect's own, and reaches too far for this cell. The study goes on without counting those runs of the defect, so none of the numbers below is settled.", "Our DFT code then relaxed the perfect cell and ten of the defect's structures in HSE06, on the same lattice. The perfect cell's atoms moved by up to 0.01 Å, which gained 0.01 eV, and the defect's structures were given the same moves beforehand. The valence-band top and the gap of 5.23 eV are HSE06's by our DFT code for the crystal's own cell, whose atoms were relaxed likewise, but on a k-mesh and with its symmetry kept. That hardly changed the gap.", "At each structure's end our DFT code searched for a lower electronic state, with the net spin free. The atoms were held in that search, so it can miss a state that is lower only once they have moved. For the states that count it found none more than 0.03 eV lower.", "It takes more than one electron at once (negative U), and there the charge +4 lies 0.83 eV higher. (+3/0) lies 2.24 eV above the valence-band top and 2.99 eV below the conduction-band bottom.", "At a charge of −1, it has 1 N at 1.70 Å, and one N atom has moved 1.3 Å away from it. At a charge of 0, with one unpaired electron and 47% of the atoms' spin on one P, it has 1 N at 1.62 Å, and one N atom has moved 1.0 Å away from it. At a charge of +3, it has 3 N at 1.73 Å, and 2 Al atoms have moved 0.9 Å away from it. At a charge of +5, it has 4 N at 1.65 to 1.68 Å, and one Al atom has moved 1.7 Å away from it.", "The defect's own relaxation in HSE06 gained 0.03 eV at +5, 0.01 eV at +4, 0.04 eV at +3, 0.02 eV at +2, 0.03 eV at +1, 0.01 eV at 0, 0.01 eV at −1, 0.01 eV at −2 and 0.02 eV at −3.", "At a charge of +1 the defect can capture an electron from the conduction-band bottom, which frees 3.12 eV. Its luminescence isn't settled, since its levels aren't, so these numbers are only for information. The atoms then rearrange, by 20.5 amu^½ Å in mass-weighted distance, and give 2.57 eV to phonons, so the emission peaks at 0.55 eV. Of that relaxation, 0.23 eV is the correction for the cell's size, mostly for the ions' polarisation beyond it. The motion and its forces are only those within the cell. An atom moves by 1.5 Å or more, even to the nearest copy of the final structure. By the forces that set off that motion, the phonons' mean energy is 45 meV, and so the Huang–Rhys factor is 57. That makes the band 0.80 eV wide at half its height in the cold, and 0.95 eV at 300 K. The two states' parabolas cross 0.03 eV up, which is the classical barrier to capture without light. Any error in HSE06's gap passes into these energies. This capture is at the level (+1/0), 2.11 eV above the valence-band top and 3.12 eV below the conduction-band bottom. That isn't among the levels above, since the state at a charge of +1 misses being stable by 0.12 eV where it comes nearest. In that state, it has 2 N at 1.67 to 1.88 Å.", "At a charge of +5 at least one starting structure didn't settle, or moved atoms too far out for this cell, and is left out. At a charge of +5 the correction for the cell's size is 5.6 eV. It takes the charge as a point, and hasn't been tested here at so high a charge, so what rests on that state is less sure than usual.", "These further numbers aren't settled. Another state at a charge of +5 isn't counted, since a rearrangement reached the far half of the cell before the hybrid's own relaxation. If it is counted, then by HSE06's own states, at +5, +4, +3, +2, +1, 0, −1, −2 and −3, (+5/+3) lies 1.21 eV above the valence-band top."], "on DD-RSH-CAM": ["The defect's levels aren't settled, since at a charge of +5 a rearrangement reached the far half of the cell. Started from the same rearrangement, the perfect supercell gains nothing that matters in PBEsol, so the rearrangement is the defect's own, and reaches too far for this cell. The study goes on without counting those runs of the defect, so none of the numbers below is settled.", "Our DFT code then relaxed the perfect cell and ten of the defect's structures in DD-RSH-CAM, on the same lattice. The perfect cell's atoms moved by up to 0.01 Å, which gained 0.00 eV, and the defect's structures were given the same moves beforehand. The valence-band top and the gap of 5.99 eV are DD-RSH-CAM's by our DFT code for the crystal's own cell, whose atoms were relaxed likewise, but on a k-mesh and with its symmetry kept. That hardly changed the gap. DD-RSH-CAM's share of exact exchange falls from 100% at short range to 23% at long range, which is the inverse of the crystal's electronic permittivity, and is half way between at 0.3 Å.", "At each structure's end our DFT code searched for a lower electronic state, with the net spin free. The atoms were held in that search, so it can miss a state that is lower only once they have moved. For the states that count it found none more than 0.03 eV lower.", "It takes more than one electron at once (negative U), and there the charge +4 lies 0.96 eV higher. (+3/0) lies 2.81 eV above the valence-band top and 3.18 eV below the conduction-band bottom.", "That puts (+5/+3) 4.18 eV, (+3/0) 3.00 eV and (0/−1) 1.88 eV below HSE06's conduction-band bottom.", "At a charge of −1, it has 1 N at 1.69 Å, and one N atom has moved 1.2 Å away from it. At a charge of 0, with one unpaired electron and 48% of the atoms' spin on one P, it has 1 N at 1.62 Å, and one N atom has moved 1.0 Å away from it. At a charge of +3, it has 3 N at 1.72 Å, and 2 Al atoms have moved 0.9 Å away from it. At a charge of +5, it has 4 N at 1.64 to 1.67 Å, and one Al atom has moved 1.7 Å away from it.", "The defect's own relaxation in DD-RSH-CAM gained 0.04 eV at +5, 0.03 eV at +4, 0.05 eV at +3, 0.04 eV at +2, 0.05 eV at +1, 0.02 eV at 0, 0.02 eV at −1, 0.02 eV at −2 and 0.03 eV at −3.", "At a charge of +1 the defect can capture an electron from the conduction-band bottom, which frees 3.43 eV. Its luminescence isn't settled, since its levels aren't, so these numbers are only for information. The atoms then rearrange, by 20.5 amu^½ Å in mass-weighted distance, and give 2.76 eV to phonons, so the emission peaks at 0.67 eV. Of that relaxation, 0.23 eV is the correction for the cell's size, mostly for the ions' polarisation beyond it. The motion and its forces are only those within the cell. An atom moves by 1.5 Å or more, even to the nearest copy of the final structure. By the forces that set off that motion, the phonons' mean energy is 43 meV, and so the Huang–Rhys factor is 65. That makes the band 0.81 eV wide at half its height in the cold, and 0.98 eV at 300 K. The two states' parabolas cross 0.04 eV up, which is the classical barrier to capture without light. Any error in DD-RSH-CAM's gap passes into these energies. This capture is at the level (+1/0), 2.56 eV above the valence-band top and 3.43 eV below the conduction-band bottom. That isn't among the levels above, since the state at a charge of +1 misses being stable by 0.25 eV where it comes nearest. In that state, it has 2 N at 1.67 to 1.87 Å.", "At a charge of +5 at least one starting structure didn't settle, or moved atoms too far out for this cell, and is left out. At a charge of +5 the correction for the cell's size is 5.5 eV. It takes the charge as a point, and hasn't been tested here at so high a charge, so what rests on that state is less sure than usual.", "These further numbers aren't settled. Another state at a charge of +5 isn't counted, since a rearrangement reached the far half of the cell before the hybrid's own relaxation. If it is counted, then by DD-RSH-CAM's own states, at +5, +4, +3, +2, +1, 0, −1, −2 and −3, (+5/+3) lies 1.85 eV above the valence-band top."]}, "run_times": ["HSE06 single point, with a search for lower states, in our DFT code, 2 runs (64 to 65 atoms): 99 to 867 s each on 8 vCPUs (AMD EPYC, Intel Xeon).", "HSE06 relaxation, with a search for lower states, in our DFT code, 11 runs (64 to 65 atoms): 53 to 864 s each on 8 vCPUs (AMD EPYC, Intel Xeon).", "HSE06 band edges of the host in our DFT code (16 atoms): 16 s on 16 vCPUs (AMD EPYC).", "HSE06 relaxation of the host's own cell in our DFT code (16 atoms): 155 s on 8 vCPUs (Intel Xeon).", "HSE06 band edges of the host in our DFT code (16 atoms): 84 s on 8 vCPUs (Intel Xeon).", "DD-RSH-CAM single point, with a search for lower states, in our DFT code, 2 runs (64 to 65 atoms): 124 to 1,066 s each on 8 vCPUs (AMD EPYC, Intel Xeon).", "DD-RSH-CAM relaxation, with a search for lower states, in our DFT code, 11 runs (64 to 65 atoms): 70 to 2,063 s each on 8 vCPUs (AMD EPYC, Intel Xeon).", "DD-RSH-CAM band edges of the host in our DFT code (16 atoms): 28 s on 16 vCPUs (AMD EPYC).", "DD-RSH-CAM relaxation of the host's own cell in our DFT code (16 atoms): 94 s on 8 vCPUs (AMD EPYC).", "DD-RSH-CAM band edges of the host in our DFT code (16 atoms): 79 s on 8 vCPUs (AMD EPYC)."]}